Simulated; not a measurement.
{"formula": "CsRaVSe4", "space_group": "P2_1/m", "property": "electric field gradients and quadrupole couplings", "method": {"name": "r²SCAN+rVV10", "program": "dft", "known_error": "In our tests on 74 crystals, 83 quadrupole couplings of various elements lay typically 10% from the measured ones, and within 25% four times in five, though small ones can be far off."}, "notes": ["The gradients are for atoms at rest. Vzz is the tensor's principal value of largest size. A coupling is the size of eQVzz/h, for the isotope's tabulated quadrupole moment Q (Stone, IAEA, INDC(NDS)-0833, 2021). A site's number counts its element's sites in the structure's order.", "We haven't compared a gradient at Ra with measurement, so the known error doesn't cover it.", "The values leave out spin–orbit coupling.", "The remaining notes are on the crystal's structure and ground state.", "Nearly all the compounds of Ra from which the hull is built are copies of like elements' compounds, so a missing competing phase is likelier than usual.", "The gap in r²SCAN+rVV10 is typically 20 to 30% too narrow, by our tests."], "caution": "Some of these results are doubtful; see the notes after them.", "structure": {"cell": {"a": 6.888, "b": 7.154, "c": 10.141, "beta": 110.07}, "sites": [["Cs", "2e", 0.1539, 0.25, 0.404], ["Ra", "2e", 0.2823, 0.25, 0.974], ["V", "2e", 0.6608, 0.25, 0.7855], ["Se", "2e", 0.8267, 0.25, 0.0267], ["Se", "2e", 0.8865, 0.25, 0.6689], ["Se", "4f", 0.4537, 0.5039, 0.7282]], "relaxed_in": "r²SCAN+rVV10", "starting_structure": "a guess, made by putting other elements into another crystal's structure, with its cell estimated from like compounds, by learned potentials and a fit to DFT's volumes"}, "values": {"sites": {"Cs": {"Vzz_1e21_V_per_m2": -2.98, "asymmetry": 0.85, "isotope": "133Cs", "quadrupole_coupling_size_MHz": 0.247, "highest_NQR_line_MHz": 0.049}, "Ra": {"Vzz_1e21_V_per_m2": 13.3, "asymmetry": 0.79}, "V": {"Vzz_1e21_V_per_m2": -1.49, "asymmetry": 0.69, "Vzz_axis": "at 21° to its shortest bond (to Se)", "isotope": "51V", "quadrupole_coupling_size_MHz": 1.87, "highest_NQR_line_MHz": 0.38}, "Se1": {"Vzz_1e21_V_per_m2": 4.3, "asymmetry": 0.29}, "Se2": {"Vzz_1e21_V_per_m2": 4.09, "asymmetry": 0.93}, "Se3": {"Vzz_1e21_V_per_m2": 2.04, "asymmetry": 0.43}}}, "ground_state": {"method": "r²SCAN+rVV10", "program": "dft", "energy_above_hull_meV_per_atom": 0, "magnetic_order": "none"}, "notes_on_the_results": {"notes": ["By Löwdin's projections, V's d orbitals hold 3.74 electrons, and dxy + dx²−y² − (dxz + dyz)/2 − dz² is −0.08, with z along the axis of Vzz. These counts move charge from anions to cations, so they compare only between sites with like neighbours, and to about 0.03 electron. A positive imbalance makes Vzz more positive, but uneven p orbitals, which aren't counted, often outweigh it.", "Where the asymmetry is near 1, Vzz's sign and axis say little."]}, "run_times": {"this_property": ["r²SCAN+rVV10 single point with electric field gradients (14 atoms, 90 k-points): 25 s on 16 vCPUs (Intel Xeon).", "r²SCAN+rVV10 single point (14 atoms, 90 k-points): 42 s on 16 vCPUs (Intel Xeon).", "Together these used 18 vCPU-minutes."]}}